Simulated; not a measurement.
{"formula": "ZrS2", "space_group": "P-3m1", "property": "the phonon spectrum, its stability, and the vibrational entropy and zero-point energy", "method": {"name": "harmonic phonons, starting from the crystal as relaxed in r²SCAN+rVV10", "program": "dft", "settings": {"functional": "PBEsol"}, "run_in": "PBEsol", "as_run": ["The crystal was first relaxed again in that method, from 22.84 to 22.36 Å³ per atom. That method has no dispersion forces, so the low modes that move whole layers, chains or molecules are unsure.", "The LO–TO splitting is from Born charges and ε∞ found by perturbation theory with PBEsol."], "by_quantity": ["standard entropy: PBEsol, harmonic, at 298 K, on the crystal relaxed again in that", "heat capacity: PBEsol, harmonic, at constant volume, at 298 K, on the crystal relaxed again in that", "highest phonon at Γ without LO–TO splitting: PBEsol, harmonic, on the crystal relaxed again in that"], "in_general": "Force constants come from frozen waves, after relaxing the crystal again if the functional is another, and the LO–TO splitting from Born charges. Anharmonicity is left out, so a structure that heat keeps stable can have imaginary modes. Soft modes depend strongly on the cell, and therefore on the functional. Nine in ten simple crystals' entropies lie within 6% of measured ones (76 tests; CRC Handbook; Robie and Hemingway, 1995). The DFT code gives the forces and Born charges. Our own scripts find the force constants and frequencies at the calculated wavevectors. phonopy interpolates between them, and the scripts sum over its modes."}, "notes": ["Dispersion: every mode's frequency in cm⁻¹ along three lines from Γ, in the reciprocal axes of the conventional cell, up to the wave that doubles the primitive cell. A point with * is interpolated. At ζ = 0 the modes have the field of a long wave along that line."], "caution": "Some of these results are doubtful; see the notes after them.", "structure": {"cell": {"a": 3.674, "c": 5.86}, "sites": [["Zr", "1a", 0, 0, 0], ["S", "2d", "1/3", "2/3", 0.2462]], "relaxed_in": "r²SCAN+rVV10", "starting_structure": "a calculated one from the Materials Project"}, "values": {"has_no_imaginary_phonon_by_PBEsol": true, "lowest_optical_phonon_at_Γ_(negative_if_imaginary)_by_PBEsol_in_cm⁻¹": 159, "highest_phonon_at_Γ_without_the_LO_shift_by_PBEsol_in_cm⁻¹": 323, "lowest_phonon_among_the_waves_that_double_the_cell_(negative_if_imaginary)_by_PBEsol_in_cm⁻¹": 23, "most_imaginary_phonon_(negative_or_0_if_there_is_none)_by_PBEsol_in_cm⁻¹": 0, "top_of_the_phonon_spectrum_by_PBEsol_in_cm⁻¹": 343, "mean_phonon_frequency_by_PBEsol_in_cm⁻¹": 214, "ratio_of_the_lowest_phonon_gap's_upper_edge_to_its_lower_(1_if_there_is_no_gap)_by_PBEsol": 1, "zero-point_energy_by_PBEsol_in_meV_per_atom": 39.8, "vibrational_entropy_at_298_K_by_PBEsol_in_J/(K·mol_of_atoms)": 28.7, "harmonic_heat_capacity_at_298_K_by_PBEsol_in_J/(K·mol_of_atoms)": 22.6}, "notes_on_the_results": {"notes": ["Harmonic phonons with PBEsol, by frozen waves at 13 distinct wavevectors, interpolated by phonopy from a superlattice that is at least 14 Å across. The crystal was first relaxed again in that method, from 22.84 to 22.36 Å³ per atom. That method has no dispersion forces, so the low modes that move whole layers, chains or molecules are unsure. The LO–TO splitting is from Born charges and ε∞ found by perturbation theory with PBEsol.", "Structure in PBEsol: {\"group\": \"P-3m1\", \"cell\": {\"a\": 3.628, \"c\": 5.887}, \"sites\": [[\"Zr\", \"1a\", 0, 0, 0], [\"S\", \"2d\", \"1/3\", \"2/3\", 0.2468]]} Neighbours: Zr has 6 S at 2.55 Å [ZrS₆ octahedron]. S has 3 Zr at 2.55 Å. The shortest Zr–Zr distance is 3.63 Å.", "Stability: no mode is imaginary at the wavevectors that were calculated, and the interpolation finds none between them, though it can miss a weak instability to a uniform strain.", "At Γ the optical modes are at 159 (×2), 250 (×2), 313 and 323 cm⁻¹. That is without the field of a longitudinal wave, with which the highest is 342 cm⁻¹. The whole spectrum's top is 343 cm⁻¹.", "On the zone's boundary, where a wave doubles the cell, the lowest mode at each point is 23 cm⁻¹ at A, 65 cm⁻¹ at L and 66 cm⁻¹ at M. The softest has 60% of its kinetic energy on Zr and 40% on S, and moves the atoms mostly perpendicular to c.", "The spectrum has no gap wider than 6 cm⁻¹.", "The mean frequency is 214 cm⁻¹. By element it is 154 for Zr and 244 for S. At 298 K the root-mean-square displacement along one axis, averaged over all directions, is 0.107 Å for Zr and 0.103 Å for S.", "The zero-point energy is 39.8 meV per atom, and the vibrational free energy, with it, is −4 meV per atom at 298 K, −122 at 600 K and −338 at 1000 K. At 298 K the entropy is 28.7 and the heat capacity at constant volume 22.6 J/(K·mol of atoms), which is 90% of 3R. These leave out anharmonicity and thermal expansion.", "Along (ζ, 0, 0), ζ = 0: 0 (×3), 159, 250 (×2), 313, 323, 325; ζ = 1/8*: 24, 50, 80, 168, 246, 250, 310, 315, 327; ζ = 1/4: 46, 81, 138, 184, 242, 251, 294, 306, 334; ζ = 3/8*: 62, 101, 172, 189, 241, 252, 277, 308, 334; ζ = 1/2: 66, 109, 185, 192, 238, 256, 271, 317, 322.", "Along (ζ, ζ, 0), ζ = 0: as above; ζ = 1/6*: 51, 97, 149, 206, 239, 250, 295, 305, 324; ζ = 1/4: 63, 139, 183, 231, 238, 246, 291, 307, 315; ζ = 1/3*: 63, 179 (×2), 237 (×2), 244, 301 (×2), 317; ζ = 1/2: 66, 109, 185, 192, 238, 256, 271, 317, 322.", "Along (0, 0, ζ), ζ = 0: 0 (×3), 159 (×2), 250 (×2), 313, 342; ζ = 1/8*: 9 (×2), 16, 160 (×2), 250 (×2), 312, 342; ζ = 1/4: 16 (×2), 30, 162 (×2), 249 (×2), 311, 342; ζ = 3/8*: 21 (×2), 39, 163 (×2), 249 (×2), 311, 343; ζ = 1/2: 23 (×2), 42, 164 (×2), 249 (×2), 310, 343."], "on_the_method": {"caveats": ["Harmonic phonons with PBEsol, by frozen waves at 13 distinct wavevectors, interpolated by phonopy from a superlattice that is at least 14 Å across. The crystal was first relaxed again in that method, from 22.84 to 22.36 Å³ per atom. That method has no dispersion forces, so the low modes that move whole layers, chains or molecules are unsure."]}}, "run_times": {"this_calculation": ["PBEsol single point, 18 runs: from 1 s (3 atoms, 144 k-points) to 30 s (6 atoms, 576 k-points) on 4 vCPUs, summing to 4.5 min.", "PBEsol single point, 28 runs (12 atoms, 288 k-points): 7 to 27 s each on 16 vCPUs, summing to 6.0 min.", "PBEsol relaxation, 2 runs (3 atoms): 4 s (700 k-points, 4 steps) and 8 s (288 k-points, 7 steps) on 4 vCPUs.", "PBEsol single point with band energies, 3 runs (3 atoms, 450 k-points): from 2 s (bands at 53 k-points) to 4 s (bands at 239 k-points) on 4 vCPUs, summing to 8 s.", "PBEsol DFPT permittivity and Born charges with their ground state (3 atoms, 288 k-points, 1,120-point non-uniform k-mesh for the field's response in a reduced basis): 54 s on 4 vCPUs (Intel Xeon).", "phonopy, phonon spectrum and thermal properties from given force constants (3 atoms): 1 s on 4 vCPUs (AMD EPYC).", "phonopy, phonon dispersion from given force constants (3 atoms): 1 s on 4 vCPUs (AMD EPYC).", "Together these used 2.0 vCPU-hours."]}}